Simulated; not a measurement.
{"series": "The resistance that guests add to the Σ13 (431)[-111] symmetric tilt boundary of Cu (fcc)", "what_changes": "the guest", "about": "These values are gathered from the members' own records, and the series may have further members that aren't given here. A pair of members is compared in the methods that have both. The methods disagree on it if two put it in opposite orders, each by more than any stated margin, and it's otherwise too close to tell if one is within that margin. Signs are counted likewise. A percentage is null where the mean size is within the margin. Agreement between methods doesn't show that they're right.", "quantities": [{"quantity": "the added specific resistance at 1.02 guests per nm², in fΩ m²", "methods_and_checks": [{"for": ["Ag", "Al", "C", "Cl", "F", "H", "Mg", "N", "Ni", "O", "P", "S", "Si", "Ta", "Ti", "W", "Zn"], "about": "Landauer transmission from plane-wave DFT, in r²SCAN, PBEsol and LAK (the meta-GGA of Lebeda, Aschebrock and Kümmel), across one flat, ordered boundary that r²SCAN relaxed from potentials' proposals. The resistance leaves out the perfect crystals' ballistic one. We found no usable measurement of what a known amount of an impurity adds to a boundary's resistance. On elemental metals' clean boundaries this method missed its lab check, as in earlier studies, since real polycrystals resisted up to several times as much. The guests are an ordered array, relaxed from the lowest site that a dilute search found."}, {"for": ["Co", "Mn", "Ru"], "about": "The resistance leaves out the perfect crystals' ballistic one. We found no usable measurement of what a known amount of an impurity adds to a boundary's resistance. On elemental metals' clean boundaries this method missed its lab check, as in earlier studies, since real polycrystals resisted up to several times as much. The guests are an ordered array, relaxed from the lowest site that a dilute search found."}], "members": [{"member": "Ag", "note": "The clean boundary has 0.141 fΩ m² in r²SCAN. In r²SCAN and PBEsol and LAK this cell or the clean one lacks the second, refined self-consistent run, so their difference is less sure.", "r²SCAN": 0.008, "PBEsol": 0.008, "LAK": 0.008}, {"member": "Al", "note": "The clean boundary has 0.141 fΩ m² in r²SCAN. In r²SCAN and PBEsol and LAK this cell or the clean one lacks the second, refined self-consistent run, so their difference is less sure.", "r²SCAN": -0.002, "PBEsol": -0.005, "LAK": 0.001}, {"member": "C", "note": "The clean boundary has 0.141 fΩ m² in r²SCAN. From its start at the searched site the grains slid by 0.5 Å, and neighbours' distances changed by up to 0.5 Å. So the boundary has changed its form, and the added resistance includes that. In r²SCAN and PBEsol and LAK this cell or the clean one lacks the second, refined self-consistent run, so their difference is less sure.", "r²SCAN": 0.116, "PBEsol": 0.113, "LAK": 0.119}, {"member": "Cl", "note": "The clean boundary has 0.141 fΩ m² in r²SCAN. In r²SCAN and PBEsol and LAK this cell or the clean one lacks the second, refined self-consistent run, so their difference is less sure.", "r²SCAN": 0.146, "PBEsol": 0.144, "LAK": 0.148}, {"member": "Co", "r²SCAN": 0.02, "PBEsol": 0.109, "LDA": 0.108}, {"member": "F", "note": "The clean boundary has 0.141 fΩ m² in r²SCAN. In r²SCAN and PBEsol and LAK this cell or the clean one lacks the second, refined self-consistent run, so their difference is less sure.", "r²SCAN": 0.09, "PBEsol": 0.088, "LAK": 0.091}, {"member": "H", "note": "The clean boundary has 0.141 fΩ m² in r²SCAN. In r²SCAN and PBEsol and LAK this cell or the clean one lacks the second, refined self-consistent run, so their difference is less sure.", "r²SCAN": 0.025, "PBEsol": 0.022, "LAK": 0.027}, {"member": "Mg", "note": "The clean boundary has 0.141 fΩ m² in r²SCAN. In r²SCAN and PBEsol and LAK this cell or the clean one lacks the second, refined self-consistent run, so their difference is less sure.", "r²SCAN": -0.003, "PBEsol": -0.003, "LAK": -0.004}, {"member": "Mn", "r²SCAN": 0.013, "PBEsol": 0.029, "LDA": 0.035}, {"member": "N", "note": "The clean boundary has 0.141 fΩ m² in r²SCAN. From its start at the searched site the grains slid by 0.6 Å, and neighbours' distances changed by up to 0.6 Å. So the boundary has changed its form, and the added resistance includes that. In r²SCAN and PBEsol and LAK this cell or the clean one lacks the second, refined self-consistent run, so their difference is less sure.", "r²SCAN": 0.125, "PBEsol": 0.123, "LAK": 0.123}, {"member": "Ni", "note": "The clean boundary has 0.141 fΩ m² in r²SCAN. In r²SCAN the guest hardly binds to this boundary, if at all, so it wouldn't gather there. Its site lies 3.5 Å from the plane, inside a grain. In r²SCAN and PBEsol and LAK this cell or the clean one lacks the second, refined self-consistent run, so their difference is less sure.", "r²SCAN": 0.01, "PBEsol": 0.01, "LAK": 0.01}, {"member": "O", "note": "The clean boundary has 0.141 fΩ m² in r²SCAN. In r²SCAN and PBEsol and LAK this cell or the clean one lacks the second, refined self-consistent run, so their difference is less sure.", "r²SCAN": 0.14, "PBEsol": 0.139, "LAK": 0.14}, {"member": "P", "note": "The clean boundary has 0.141 fΩ m² in r²SCAN. In r²SCAN and PBEsol and LAK this cell or the clean one lacks the second, refined self-consistent run, so their difference is less sure.", "r²SCAN": 0.081, "PBEsol": 0.077, "LAK": 0.084}, {"member": "Ru", "r²SCAN": 0.156, "PBEsol": 0.162, "LDA": 0.163}, {"member": "S", "note": "The clean boundary has 0.141 fΩ m² in r²SCAN. In r²SCAN and PBEsol and LAK this cell or the clean one lacks the second, refined self-consistent run, so their difference is less sure.", "r²SCAN": 0.136, "PBEsol": 0.133, "LAK": 0.138}, {"member": "Si", "note": "The clean boundary has 0.141 fΩ m² in r²SCAN. In r²SCAN and PBEsol and LAK this cell or the clean one lacks the second, refined self-consistent run, so their difference is less sure.", "r²SCAN": 0.03, "PBEsol": 0.027, "LAK": 0.033}, {"member": "Ta", "note": "The clean boundary has 0.141 fΩ m² in r²SCAN. In r²SCAN and PBEsol and LAK this cell or the clean one lacks the second, refined self-consistent run, so their difference is less sure.", "r²SCAN": 0.189, "PBEsol": 0.189, "LAK": 0.184}, {"member": "Ti", "note": "The clean boundary has 0.141 fΩ m² in r²SCAN. In r²SCAN and PBEsol and LAK this cell or the clean one lacks the second, refined self-consistent run, so their difference is less sure.", "r²SCAN": 0.132, "PBEsol": 0.136, "LAK": 0.129}, {"member": "W", "note": "The clean boundary has 0.141 fΩ m² in r²SCAN. In r²SCAN and PBEsol and LAK this cell or the clean one lacks the second, refined self-consistent run, so their difference is less sure.", "r²SCAN": 0.265, "PBEsol": 0.265, "LAK": 0.262}, {"member": "Zn", "note": "The clean boundary has 0.141 fΩ m² in r²SCAN. In r²SCAN and PBEsol and LAK this cell or the clean one lacks the second, refined self-consistent run, so their difference is less sure.", "r²SCAN": -0.008, "PBEsol": -0.009, "LAK": -0.008}], "agreement": {"margin": 0.0042, "PBEsol against r²SCAN": {"on_each_member's_sign": {"agree": 18, "disagree": 0, "too_close_to_tell": 2}, "on_each_pair's_order": {"agree": 176, "disagree": 5, "too_close_to_tell": 9}, "mean_difference": 0.0044, "mean_absolute_difference_as_percent_of_the_mean_size": 8.4, "mean_absolute_difference_in_changes_between_members_as_percent_of_their_mean_size": 14.4}, "LAK against r²SCAN": {"on_each_member's_sign": {"agree": 15, "disagree": 0, "too_close_to_tell": 2}, "on_each_pair's_order": {"agree": 130, "disagree": 0, "too_close_to_tell": 6}, "mean_difference": 0.000294, "mean_absolute_difference_as_percent_of_the_mean_size": 2.2, "mean_absolute_difference_in_changes_between_members_as_percent_of_their_mean_size": 3.1}, "LDA against r²SCAN": {"on_each_member's_sign": {"agree": 3, "disagree": 0}, "on_each_pair's_order": {"agree": 3, "disagree": 0}, "mean_difference": 0.039, "mean_absolute_difference_as_percent_of_the_mean_size": 61.9, "mean_absolute_difference_in_changes_between_members_as_percent_of_their_mean_size": 56.6}}}, {"quantity": "the added specific resistance at 3.07 guests per nm², in fΩ m²", "methods_and_checks": [{"for": ["Ag", "Al", "C", "Cl", "F", "H", "Mg", "N", "Ni", "O", "P", "Ru", "S", "Si", "Ta", "Ti", "W", "Zn"], "about": "Landauer transmission from plane-wave DFT, in r²SCAN, PBEsol and LAK (the meta-GGA of Lebeda, Aschebrock and Kümmel), across one flat, ordered boundary that r²SCAN relaxed from potentials' proposals. The resistance leaves out the perfect crystals' ballistic one. We found no usable measurement of what a known amount of an impurity adds to a boundary's resistance. On elemental metals' clean boundaries this method missed its lab check, as in earlier studies, since real polycrystals resisted up to several times as much. The guests are an ordered array, relaxed from the lowest site that a dilute search found."}, {"for": ["Co", "Mn"], "about": "The resistance leaves out the perfect crystals' ballistic one. We found no usable measurement of what a known amount of an impurity adds to a boundary's resistance. On elemental metals' clean boundaries this method missed its lab check, as in earlier studies, since real polycrystals resisted up to several times as much. The guests are an ordered array, relaxed from the lowest site that a dilute search found."}], "members": [{"member": "Ag", "note": "The clean boundary has 0.141 fΩ m² in r²SCAN. In r²SCAN and PBEsol and LAK this cell or the clean one lacks the second, refined self-consistent run, so their difference is less sure.", "r²SCAN": 0.027, "PBEsol": 0.027, "LAK": 0.028}, {"member": "Al", "note": "The clean boundary has 0.141 fΩ m² in r²SCAN. In r²SCAN and PBEsol and LAK this cell or the clean one lacks the second, refined self-consistent run, so their difference is less sure.", "r²SCAN": 0.042, "PBEsol": 0.034, "LAK": 0.053}, {"member": "C", "note": "The clean boundary has 0.141 fΩ m² in r²SCAN. From its start at the searched site the grains slid by 0.6 Å, and neighbours' distances changed by up to 0.4 Å. So the boundary has changed its form, and the added resistance includes that. In r²SCAN and PBEsol and LAK this cell or the clean one lacks the second, refined self-consistent run, so their difference is less sure.", "r²SCAN": 0.39, "PBEsol": 0.383, "LAK": 0.406}, {"member": "Cl", "note": "The clean boundary has 0.141 fΩ m² in r²SCAN. In r²SCAN and PBEsol and LAK this cell or the clean one lacks the second, refined self-consistent run, so their difference is less sure.", "r²SCAN": 0.484, "PBEsol": 0.48, "LAK": 0.489}, {"member": "Co", "r²SCAN": 0.062, "PBEsol": 0.303, "LDA": 0.305}, {"member": "F", "note": "The clean boundary has 0.141 fΩ m² in r²SCAN. In r²SCAN and PBEsol and LAK this cell or the clean one lacks the second, refined self-consistent run, so their difference is less sure.", "r²SCAN": 0.319, "PBEsol": 0.308, "LAK": 0.323}, {"member": "H", "note": "The clean boundary has 0.141 fΩ m² in r²SCAN. From its start at the searched site the grains slid by 0.5 Å, and neighbours' distances changed by up to 0.6 Å. So the boundary has changed its form, and the added resistance includes that. In r²SCAN and PBEsol and LAK this cell or the clean one lacks the second, refined self-consistent run, so their difference is less sure.", "r²SCAN": 0.076, "PBEsol": 0.065, "LAK": 0.083}, {"member": "Mg", "note": "The clean boundary has 0.141 fΩ m² in r²SCAN. In r²SCAN and PBEsol and LAK this cell or the clean one lacks the second, refined self-consistent run, so their difference is less sure.", "r²SCAN": 0.001, "PBEsol": 0.001, "LAK": -0.001}, {"member": "Mn", "r²SCAN": 0.042, "PBEsol": 0.083, "LDA": 0.097}, {"member": "N", "note": "The clean boundary has 0.141 fΩ m² in r²SCAN. From its start at the searched site the grains slid by 0.6 Å, and neighbours' distances changed by up to 0.4 Å. So the boundary has changed its form, and the added resistance includes that. In r²SCAN and PBEsol and LAK this cell or the clean one lacks the second, refined self-consistent run, so their difference is less sure.", "r²SCAN": 0.437, "PBEsol": 0.433, "LAK": 0.438}, {"member": "Ni", "note": "The clean boundary has 0.141 fΩ m² in r²SCAN. In r²SCAN the guest hardly binds to this boundary, if at all, so it wouldn't gather there. Its site lies 3.5 Å from the plane, inside a grain. In r²SCAN and PBEsol and LAK this cell or the clean one lacks the second, refined self-consistent run, so their difference is less sure.", "r²SCAN": 0.041, "PBEsol": 0.04, "LAK": 0.041}, {"member": "O", "note": "The clean boundary has 0.141 fΩ m² in r²SCAN. In r²SCAN and PBEsol and LAK this cell or the clean one lacks the second, refined self-consistent run, so their difference is less sure.", "r²SCAN": 0.477, "PBEsol": 0.476, "LAK": 0.479}, {"member": "P", "note": "The clean boundary has 0.141 fΩ m² in r²SCAN. In r²SCAN and PBEsol and LAK this cell or the clean one lacks the second, refined self-consistent run, so their difference is less sure.", "r²SCAN": 0.312, "PBEsol": 0.297, "LAK": 0.329}, {"member": "Ru", "note": "The clean boundary has 0.141 fΩ m² in r²SCAN. In r²SCAN and PBEsol and LAK this cell or the clean one lacks the second, refined self-consistent run, so their difference is less sure.", "r²SCAN": 0.526, "PBEsol": 0.525, "LAK": 0.519}, {"member": "S", "note": "The clean boundary has 0.141 fΩ m² in r²SCAN. In r²SCAN and PBEsol and LAK this cell or the clean one lacks the second, refined self-consistent run, so their difference is less sure.", "r²SCAN": 0.432, "PBEsol": 0.418, "LAK": 0.444}, {"member": "Si", "note": "The clean boundary has 0.141 fΩ m² in r²SCAN. In r²SCAN and PBEsol and LAK this cell or the clean one lacks the second, refined self-consistent run, so their difference is less sure.", "r²SCAN": 0.158, "PBEsol": 0.147, "LAK": 0.17}, {"member": "Ta", "note": "The clean boundary has 0.141 fΩ m² in r²SCAN. In r²SCAN and PBEsol and LAK this cell or the clean one lacks the second, refined self-consistent run, so their difference is less sure.", "r²SCAN": 0.508, "PBEsol": 0.515, "LAK": 0.491}, {"member": "Ti", "note": "The clean boundary has 0.141 fΩ m² in r²SCAN. In r²SCAN and PBEsol and LAK this cell or the clean one lacks the second, refined self-consistent run, so their difference is less sure.", "r²SCAN": 0.344, "PBEsol": 0.356, "LAK": 0.333}, {"member": "W", "note": "The clean boundary has 0.141 fΩ m² in r²SCAN. In r²SCAN and PBEsol and LAK this cell or the clean one lacks the second, refined self-consistent run, so their difference is less sure.", "r²SCAN": 0.836, "PBEsol": 0.83, "LAK": 0.828}, {"member": "Zn", "note": "The clean boundary has 0.141 fΩ m² in r²SCAN. In r²SCAN and PBEsol and LAK this cell or the clean one lacks the second, refined self-consistent run, so their difference is less sure.", "r²SCAN": -0.012, "PBEsol": -0.013, "LAK": -0.011}], "agreement": {"margin": 0.0042, "PBEsol against r²SCAN": {"on_each_member's_sign": {"agree": 19, "disagree": 0, "too_close_to_tell": 1}, "on_each_pair's_order": {"agree": 182, "disagree": 4, "too_close_to_tell": 4}, "mean_difference": 0.0103, "mean_absolute_difference_as_percent_of_the_mean_size": 7.2, "mean_absolute_difference_in_changes_between_members_as_percent_of_their_mean_size": 13.0}, "LAK against r²SCAN": {"on_each_member's_sign": {"agree": 17, "disagree": 0, "too_close_to_tell": 1}, "on_each_pair's_order": {"agree": 148, "disagree": 2, "too_close_to_tell": 3}, "mean_difference": 0.00244, "mean_absolute_difference_as_percent_of_the_mean_size": 2.5, "mean_absolute_difference_in_changes_between_members_as_percent_of_their_mean_size": 4.0}, "LDA against r²SCAN": {"on_each_member's_sign": {"agree": 2, "disagree": 0}, "on_each_pair's_order": {"agree": 1, "disagree": 0}, "mean_difference": 0.149, "mean_absolute_difference_as_percent_of_the_mean_size": 286.5, "mean_absolute_difference_in_changes_between_members_as_percent_of_their_mean_size": 940.0}}}]}